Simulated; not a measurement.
{"formula": "Y2Ir2Zn", "space_group": "C2/c", "property": "relaxed structure and formation energy", "method": {"name": "r²SCAN", "program": "our DFT code", "known_error": "On alloys and other crystals with few anions or none in our tests, it missed measured formation enthalpies by 0.05 eV per atom and volumes by 1.5% on average. Its competing phases and elements may have used any of our builds. Put on one zero, their energies agreed within 0.13 meV per atom in nine of ten, but about one magnetic run in fifty ended in another state."}, "notes": ["A learned potential took the relaxation's first steps, and DFT finished it. No distortion of lower symmetry was looked for, except any that an order of spins or orbitals brings, so the crystal may be unstable against one.", "The values with spin–orbit coupling rest on a further run, with no atom moved. All the others leave it out. In our tests on six compounds, our DFT code and VASP differed by 0.01 eV per atom on average in the coupling's effect on the formation energy.", "The hull is built from a list of measured and predicted phases of these elements, in the same method. Most of those were relaxed by a learned potential and then loosely by DFT, which in a few left the potential's cell as it was.", "In our tests the cohesive energies of 22 transition metals missed by 0.4 eV per atom on average, and a compound carries its elements' errors in proportion.", "The states at the Fermi level are averaged over about 0.1 eV.", "The formation energy is relative to hcp Y (ferromagnetic in r²SCAN, unlike the real metal; the moments lower that metal by about 40 meV per Y atom), fcc Ir and hcp Zn."], "values": {"formation_energy_eV_per_atom": -0.82, "energy_above_hull_meV_per_atom": 23, "cohesive_energy_eV_per_atom": 5.61, "band_gap_eV": 0.0, "states_at_fermi_level_per_eV_per_atom": 0.38, "unenhanced_sommerfeld_coefficient_mJ_per_K2_per_mol_of_atoms": 0.89, "density_g_per_cm3": 10.32, "volume_Å3_per_atom": 20.2, "magnetic_order": "none", "formation_energy_with_spin_orbit_eV_per_atom": -0.808, "band_gap_with_spin_orbit_eV": 0.0, "states_at_fermi_level_with_spin_orbit_per_eV_per_atom": 0.36, "dimensions_of_bonding": 3, "is_polar": false, "nearest_neighbours_Å": {"Ir–Ir": 2.55, "Ir–Zn": 2.59, "Y–Ir": 2.88}, "neighbours": {"Y": "6 Ir at 2.88 to 3.25 Å, 4 Zn at 3.18 to 3.42 Å and 5 Y at 3.53 to 3.68 Å", "Ir": "1 Ir at 2.55 Å, 2 Zn at 2.59 and 2.64 Å and 6 Y at 2.88 to 3.25 Å [1 more Ir at 3.16 Å]", "Zn": "4 Ir (2 at 2.59 and 2 at 2.64 Å) and 8 Y at 3.18 to 3.42 Å"}, "lowest_mixture_of_other_formulas": [{"formula": "Y3Ir3Zn", "space_group": "Cmcm", "share_of_atoms": 0.7, "formation_energy_eV_per_atom": -0.836, "structure_is_from": "Alexandria"}, {"formula": "YIrZn", "space_group": "Pnma", "share_of_atoms": 0.3, "formation_energy_eV_per_atom": -0.75, "structure_is_by_analogy": true}], "energy_above_that_mixture_meV_per_atom": -10}, "structure": {"cell": {"a": 9.998, "b": 5.395, "c": 7.802, "beta": 106.23}, "sites": [["Y", "8f", 0.1445, 0.1526, 0.1464], ["Ir", "8f", 0.1377, 0.3483, 0.5148], ["Zn", "4e", 0, 0.6339, 0.25]], "relaxed_in": "r²SCAN", "before_relaxation": {"source": "a calculated one from the Alexandria database", "space_group": "C2/c", "cell": {"a": 10.049, "b": 5.424, "c": 7.871, "beta": 106.12}, "sites": [["Y", "8f", 0.145, 0.1518, 0.1466], ["Ir", "8f", 0.1375, 0.3495, 0.5138], ["Zn", "4e", 0, 0.6377, 0.25]]}}, "notes_on_the_results": {"notes": ["The crystal lies 23 meV per atom above another structure of this formula, one from OQMD in space group Immm. That structure has a formation energy of −0.843 eV per atom and 19.9 Å³ per atom, and is listed with 5 atoms in its primitive cell. On its own mesh of k-points, that structure's gap is zero in r²SCAN.", "No lower state came from starting with parallel spins."]}, "run_times": {"relaxation_and_ground_state": ["The learned potential PET-MAD, first guess at the structure, which DFT may not use (10 atoms): 13 s on 4 vCPUs (AMD EPYC).", "Our DFT code, r²SCAN single point, 2 runs (10 atoms): 9 s (192 k-points, light settings) and 16 s (64 k-points, spin-polarised) on 4 vCPUs (AMD EPYC).", "Our DFT code, r²SCAN single point, 3 runs (10 atoms): from 10 s to 14 s (both of those: 192 k-points, spin-polarised, light settings) on 16 vCPUs, summing to 37 s.", "Our DFT code, r²SCAN relaxation (10 atoms, 200 k-points, 7 steps): 16 s on 16 vCPUs (AMD EPYC).", "Our DFT code, r²SCAN single point with band energies (10 atoms, 240 k-points, bands at 320 k-points): 17 s on 16 vCPUs (AMD EPYC).", "Our DFT code, r²SCAN single point with density of states (10 atoms, 98 k-points, 784-point k-mesh for the density of states): 15 s on 16 vCPUs (AMD EPYC).", "Our DFT code, r²SCAN+SOC single point with density of states (10 atoms, 98 k-points, 784-point k-mesh for the density of states): 44 s on 16 vCPUs (AMD EPYC).", "Together these used 37 vCPU-minutes."]}}